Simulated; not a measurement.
{"formula": "BaSnSi3O9", "space_group": "P-6c2", "property": "barrier to an ion's migration", "of": {"ion": "Ba", "charge": 2, "mechanism": "vacancy", "path": "the easiest"}, "method": {"name": "HSE06 in a supercell, on paths from nudged elastic bands in the learned potential PET-MAD", "program": "The DFT code, with UPET 0.3.1 and ASE 3.30 for the paths", "known_error": "In our tests on 21 barriers of charged defects in insulators, nearly all of them vacancies, HSE06 missed the measured one by 0.16 eV on average and was too low in 17, where r²SCAN missed by 0.13 eV."}, "notes": ["The barrier is the least energy, above the lowest form of one isolated vacancy, at which the hops that were found join into an endless path. The energy to make the vacancy, its binding to other defects, and zero-point motion are left out.", "The supercell has 84 atoms and repeats every 9.9 Å, with the crystal's lattice held. The vacancy is made by removing Ba²⁺, against a uniform background charge, so no polaron goes with it. The lattice is r²SCAN's, and HSE06's own could give another barrier. The potential has no notion of charge, so its own energies may be those of another charge.", "The potential's own figures come from structures that the learned potential PET-MAD relaxed and DFT didn't. The potential was trained on r²SCAN, and has no notion of charge.", "HSE06 samples the supercell's whole zone with one special k-point.", "Within one search, any second potential only recalculates the energies, with no atom moved, and its figures aren't given here.", "The search follows a limited number of forms and hops, and can miss a lower path.", "Fixed settings of the search for hops, unless a run says otherwise: BFGS relaxes the defect's forms to 0.015 eV/Å or for 150 steps, whichever comes first. Each hop is first relaxed halfway along, in up to 5 of the roomiest ways past the atoms in between. Only hops that may bear on a barrier, and a few more, get a band, by one of those ways. Another way gets one only if its middle lies below that band's top, so a lower way can be missed. A band starts with 5 to 9 images between its ends, and has springs of 1 eV/Å² and the improved tangent. FIRE moves it to 0.3 eV/Å or for 25 steps, and then, with its top image climbing and looser limits for the others, to 0.04 eV/Å or for 80 steps. A band that passes a resting place is split there. A top image that hasn't settled is then moved on its own, by BFGS. A hop is given up if its ends relax to other places, if over 0.12 eV/Å is left on its top image, or if an atom jumps over 2.2 Å between images. In a larger cell BFGS relaxes each form and saddle to 0.01 eV/Å or for 110 steps, with a saddle kept from moving along its unstable mode, or along its band if none is found. It counts as lost there if its fastest atom's distance to one of its 4 nearest neighbours changes by over 0.3 Å. Any band still running 120 minutes into the search is stopped, and so is any relaxation at 180 minutes.", "Fixed settings of the denser bands in PET-MAD: up to 12 hops that still have no saddle, and may decide the easiest path or the barrier that was asked for, get such bands from two starts, and keep the lower. Those have 7 to 35 images between their ends, whatever number the run has set, and springs of 5 eV/Å². FIRE moves them whole for up to 250 steps, and only then do their top images climb, by BFGS. They are given up 220 minutes into the search, and in this potential the search's other two limits on time are 180 minutes longer than usual.", "Fixed settings of DFT's correction of a hop: it takes up to 10 quasi-Newton steps, which start from the potential's force constants and move no atom over 0.2 Å. They end once the next is predicted to change the energy by under 0.02 eV, or 0.06 after the last that is allowed, and that change is added. A saddle whose first forces reach 0.15 eV/Å (rms) is also tested by a step off it, if any step is left. HSE06 takes its own such steps after the semilocal functional's, from that one's geometry and force constants wherever it has settled the cell.", "The values leave out spin–orbit coupling.", "The remaining notes are on the crystal's structure and ground state.", "The gap in r²SCAN is typically 20 to 30% too narrow, by our tests."], "caution": "Some of these results are doubtful; see the notes after them.", "structure": {"cell": {"a": 6.753, "c": 9.888}, "sites": [["Ba", "2a", 0, 0, 0], ["Sn", "2c", "1/3", "2/3", 0], ["Si", "6k", 0.4479, 0.0503, 0.25], ["O", "6k", 0.4173, 0.2774, 0.25], ["O", "12l", 0.0873, 0.41, 0.1144]], "relaxed_in": "r²SCAN", "starting_structure": "a measured one from the Crystallography Open Database"}, "values": {"barrier_eV": 1.62, "path_crosses_the_crystal": "along c", "hops_calculated_in_DFT": [{"between": "two Ba sites", "length_Å": 4.94, "direction": "along c", "saddle_above_the_lowest_form_eV": 1.62}], "neighbours_of_the_moving_ion": {"at_the_limiting_saddle": "9 O at 2.65 to 2.90 Å and 3 Si at 3.05 Å", "nearest_other_atom_there": "Si at 4.00 Å", "nearest_O_there_had_they_not_moved": "2.48 to 2.87 Å", "nearest_O_when_it_is_on_its_lattice_site": "6 at 2.77 Å"}, "by_the_learned_potential_alone": {"barrier_without_size_correction_eV": null, "energies_along_the_limiting_hop_without_size_correction_eV": [0.01, 0.18, 0.66, 1.3, 1.69, 1.78, 1.65, 1.24, 0.61, 0.16, 0.0], "limiting_hop_bows_by_Å": 0.0}}, "ground_state": {"method": "r²SCAN", "program": "dft", "energy_above_hull_meV_per_atom": 0, "magnetic_order": "none"}, "notes_on_the_results": {"notes": ["The barrier isn't corrected for the strain between the defect and its periodic copies, which is often worth 0.1 eV. The potential's correction, from a cell of 252 atoms (15.3 Å), wasn't applied, since its energies shift there against each other by up to 0.36 eV, which is more than strain would explain, so the cell's size may matter more than usual. With the larger cell's energies, the potential's own barrier would go from 1.78 to 1.42 eV. No elastic band was run there, and its forms and saddles were only relaxed again, so one of them may have turned into another. By a sum over point charges, the charge's interaction with its copies makes the barrier too high by about 2.6 eV divided by the static permittivity, which wasn't calculated.", "For comparison, r²SCAN by the DFT code puts the limiting saddle 1.66 eV above the same form of the vacancy, in the same supercell, where HSE06 has 1.62.", "On the vacancy and the saddle as r²SCAN had relaxed them, HSE06 found forces of 0.06 and 0.07 eV/Å (rms), for which the change from relaxing, under 0.02 eV, was only estimated.", "Of 2 candidate hops, the potential has a finished band for each. With no correction for the cell's size, it has the limiting hop's top at 1.78 eV. The lowest hop that this calculation left to the potential is one of 6.75 Å along a, with its top at 3.27 eV.", "HSE06's barrier was sought only for the easiest path. In the semilocal functional, the easiest path takes 1.66 eV, and joining hops into one network in all three directions takes 3.23 eV, by a calculation that rests partly on structures which only the potential relaxed. The search tries no hop longer than 7.4 Å, and the 3.23 eV hop is nearly that long, so it may have missed a lower path.", "The potential's own barrier has no value, since the top of a hop that may decide the barrier changes from 1.78 to 1.42 eV between supercells of 84 and 252 atoms. Taken as they stand, its energies give 1.78 eV in this supercell."]}, "run_times": {"this_property": ["HSE06 single point, 3 runs: from 25 s (28 atoms, 18 k-points) to 45 s (83 atoms, 1 k-point, charged cell) on 16 vCPUs (AMD EPYC), summing to 1.8 min.", "The learned potential PET-MAD, relaxations and nudged elastic bands for a vacancy's hops, then single points of the smaller cell in PET-OMat (83 atoms, at least 2 paths, minima and saddles relaxed again with 251 atoms): 12 min on 16 vCPUs (AMD EPYC).", "The learned potential PET-MAD, finite-difference Hessian to precondition DFT's steps, 2 runs (83 atoms): 1.7 to 1.8 min each on 4 vCPUs (AMD EPYC).", "r²SCAN single point, 5 runs (83 atoms, 1 k-point, charged cell): 28 to 31 s each on 4 vCPUs (AMD EPYC), summing to 2.4 min.", "Together these used 4.1 vCPU-hours."]}}